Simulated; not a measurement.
{"formula": "AgGaCr4S8", "space_group": "F-43m", "property": "magnetic ordering temperature, exchange couplings and magnons", "method": {"name": "r²SCAN fit to collinear orders' energies, with a classical Monte Carlo", "program": "The DFT code and UppASD 6.0.2", "known_error": "On insulators in our tests, it came within a quarter of the measured ordering temperature for 8 of 17, and was mostly too high."}, "notes": ["The couplings are from the energies of collinear orders, with the relaxed crystal held. 11 runs were made, in cells of up to 28 atoms. The k-meshes have 25 to 64 points. The order's distortion, which is averaged out of the structure, is left out of these runs too. It lowers the calculated order, so the model can understate that order's stability and its ordering temperature.", "The Curie–Weiss temperature is much rougher than an ordering temperature, and can have the wrong sign where couplings compete.", "A coupling's neighbours are the number of such pairs that an atom of its first site has, on average.", "With the same couplings, quantum spins S would have mean-field and Curie–Weiss temperatures (S + 1)/S times as large as these classical ones.", "For Cr, Mn, Fe and Ni, r²SCAN's couplings are about 1.2 to 2.2 times too strong (judging by Alaei et al., arXiv:2504.15764). Classical spins order too low, which partly hides that in the temperature.", "The remaining notes are on the crystal's structure and ground state.", "r²SCAN can choose the wrong magnetic order, or give one to a crystal that really has none."], "caution": "Some of these results are doubtful; see the notes after them.", "structure": {"cell": {"a": 10.099}, "sites": [["Ag", "4a", 0, 0, 0], ["Ga", "4c", 0.25, 0.25, 0.25], ["Cr", "16e", 0.6283, 0.6283, 0.6283], ["S", "16e", 0.3829, 0.3829, 0.3829], ["S", "16e", 0.8608, 0.8608, 0.8608]], "relaxed_in": "r²SCAN", "starting_structure": "a calculated one, made by putting other elements into a structure from the Materials Project or the Crystallography Open Database and relaxing it with the learned potential PET-OMat"}, "values": {"neel_temperature_K": null, "mean_field_temperature_K": 251, "curie_weiss_temperature_K": 214, "model_keeps_the_order": true, "magnon_bandwidth_meV": 61, "fastest_magnon_speed_km_per_s": 2.4, "mean_spins_with_what_they_induce_μB": {"Cr": 3.0}, "chief_couplings": [{"pair": "Cr–Cr", "distance_Å": 3.48, "neighbours": 3, "spins": "parallel", "J_meV": 20.8}, {"pair": "Cr–Cr", "distance_Å": 3.66, "neighbours": 3, "spins": "67% opposed", "J_meV": 1.6}, {"pair": "Cr–Cr", "distance_Å": 7.14, "neighbours": 12, "spins": "67% opposed", "J_meV": -1.0}]}, "ground_state": {"method": "r²SCAN", "program": "dft", "energy_above_hull_meV_per_atom": 0, "magnetic_order": "antiferromagnetic"}, "notes_on_the_results": {"notes": ["They are fitted to E = −Σ J e·e over pairs of unit vectors, so a positive J favours parallel spins. There are 5 couplings, out to 7.1 Å, which take in those of longer bonds. Of the couplings, 1 is too small to tell from none, and taken as none. The fit misses the energies by 0.43 meV per spin, where those energies span 50 meV per spin.", "All of one atom's couplings add up to: Cr +64.9 meV. In such a sum each counts as positive where it favours this order. In the model, parallel spins lie 4.8 meV per spin above this order, with the structure held.", "In the model this order is stable against every small turn, so no spiral, canting or other order lies lower.", "In a classical Monte Carlo (UppASD) it orders at 14 K, against 251 K in mean field. In two directions or three the order has next to no stiffness against a slow twist, since its couplings are weak there, or cancel. The Monte Carlo's figure then rests on what little holds the order together, and on the shape of the sample that was simulated, so it isn't given as a value. Whether and where the real crystal orders would also depend on quantum fluctuations and on the anisotropy, which is left out.", "The magnons are from linear spin-wave theory without anisotropy. The long waves' speed in the slowest direction couldn't be settled.", "The remaining notes are on the crystal's structure and ground state.", "In its magnetic order, a distortion strains the crystal by up to 0.2%, which is averaged out in the structure that is given.", "Without a U, the gap in r²SCAN of a compound with moments on an open d shell can be several times too narrow."]}, "run_times": {"this_property": ["r²SCAN single point, 8 runs (spin-polarised): from 15 s (14 atoms, 4×4×4 k-mesh) to 52 s (28 atoms, 36 k-points) on 4 vCPUs (AMD EPYC), summing to 4.6 min.", "r²SCAN single point, 3 runs (28 atoms, spin-polarised): from 19 s (25 k-points) to 22 s (36 k-points) on 16 vCPUs (AMD EPYC), summing to 62 s.", "UppASD, classical Heisenberg Monte Carlo temperature scan with the model's ground state and spin waves (8 spins and 72 couplings per cell, supercells of some thousands of spins): 34 s on 16 vCPUs (AMD EPYC).", "Together these used 44 vCPU-minutes."]}}